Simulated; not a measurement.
{"reaction": "AsCl2I → AsCl2 + I", "what": "Loss of I from dichloroiodoarsine as a radical, in the gas", "about": "Each species is calculated as one uncharged molecule in vacuum, in its lowest form found, whatever its form in a real solid, liquid or vapour. Molecules are chosen to fill series, and some have never been made.", "series": ["Loss of I from MCl2I as a radical, in the gas", "Loss of X from AsCl2X as a radical, in the gas", "Loss of I from AsIZ2 as a radical, in the gas"], "method": {"program": "The DFT code, in Gaussian basis sets, with all electrons and scalar relativity (X2C).", "structures": "Shapes, conformers and spins were searched with the learned potential OrbMol-v2. The lowest few of each spin were then relaxed in PBE0-D3(BJ), which also gave the harmonic vibrations. That used x2c-TZVPPall on C and H, and the energies' basis on other atoms.", "energies": "Single points on those structures, each with a search for lower electronic states, in x2c-TZVPPall (quadruple zeta from K on) with added diffuse functions, and with no counterpoise correction. Open shells are unrestricted, and so is a singlet where that lowers it. Each species has the spin that is lowest in ωB97M-V, which is the main method. ωB97M(2) is a double hybrid.", "CCSD(T)": "On restricted Hartree–Fock orbitals, in x2c-TZVPPall, plus MP2's change on going to x2c-QZVPPall with added diffuse functions. Hf to Hg instead have cc-pwCVTZ-PP and cc-pwCVQZ-PP, with core potentials. The valence is correlated, with any shells just under it, and the rest is frozen. It isn't extrapolated to a complete basis.", "thermal_terms": "An ideal gas at 1 bar, of rigid rotors with PBE0-D3(BJ)'s unscaled harmonic vibrations. The entropy of modes under about 100 cm⁻¹ is damped by Grimme's formula. Only one conformer counts, so entropies and free energies of floppy molecules are rough. All the methods share these terms, and the spin–orbit shift.", "charges_and_bond_orders": "Intrinsic charges and spin populations come from the DFT code's own form of intrinsic atomic orbitals, and bond orders are Wiberg–Mayer indices in similar orbitals.", "spin_orbit_coupling": "Its shift is that of self-consistent two-component PBE0, in a triple-zeta basis with spin–orbit core potentials on heavy atoms. A light degenerate radical has its first-order lowering instead, and a free F, Cl or Br atom has its hydride's shift plus that lowering (an atom's from the DFT code's built-in PBE atom)."}, "check_against_measurements": "On 36 measured main-group bond enthalpies (nearly all to H, halogens or alkyls, and none of them to Ga or In), ωB97M-V is off by a mean of 10 kJ/mol (3.1%), and passes the marks that were set beforehand. Its changes between like molecules are 18% off, and 40 of the 40 clear ones have the right sign. The other methods' mean errors are PBE0-D3(BJ) 4.7% on 39, r²SCAN-D4 5.4% on 39, ωB97M(2) 3.3%, CCSD(T) 3.3% on 38. Cases that the two ωB97M functionals were probably fitted to don't count for those.", "check_of_the_search": "Of 139 random reactions that were searched again, with 2.5 times the effort and other random starts, 0 of 263 species and 2 of 32 saddles came out over 4 kJ/mol lower. The largest fall in a barrier was 41 kJ/mol (13%). The reaction enthalpies moved by a mean of 0.1 kJ/mol (0.04%). That leaves out 1 whose repeat hadn't ended.", "products_less_reactants": {"enthalpy_at_298_K_kJ_per_mol": {"ωB97M-V": 171.7, "PBE0-D3(BJ)": 190.9, "r²SCAN-D4": 188.0, "ωB97M(2)": 187.5, "CCSD(T)": 183.1}, "agreement": "The 5 values agree on its sign. They span 19 kJ/mol, or 11% of ωB97M-V's.", "its_parts_kJ_per_mol": {"ωB97M-V electronic energy": 203.7, "spin–orbit shift": -30.4, "PBE0-D3(BJ) zero-point energy": -2.7, "heating to 298 K": 1.1}, "PBE0-D3(BJ)_entropy_at_298_K_J_per_mol_K": 126, "ωB97M-V_Gibbs_energy_at_1_bar_kJ_per_mol": {"298 K": 134, "500 K": 108, "700 K": 83}, "D3(BJ)_dispersion's_part_of_PBE0's_value_kJ_per_mol": 9.3}, "the_broken_bond_in_PBE0-D3(BJ)": {"ligand": "I", "distances_Å": {"As–I": 2.548}, "bond_order": 1.0, "relaxed_force_constant_N_per_m": 153, "ligand's_intrinsic_charge_e": -0.11, "ligand's_Bader_charge_e": -0.21, "electronic_energy_to_part_the_unrelaxed_fragments_kJ_per_mol": 223, "their_relaxation_afterwards_kJ_per_mol": {"the rest": 0, "the ligand": 0}}, "ceilings_on_the_rate": {"method": "A rough ceiling, as no path was searched: the equilibrium constant, times the rate at which the two products would rejoin if every collision of hard spheres 5 Å across did so, and at most kT/h. A barrier to rejoining, a change of spin or the need to line up makes the real rate lower, perhaps by powers of ten. It's the forward rate alone, in the high-pressure limit, so a small molecule at a reactor's pressure can be far slower, and a surface far faster. The rates aren't checked against measurements, and an error of 10 kJ/mol changes one 8-fold at 300 °C. The methods share their entropies, whose error can be tenfold too, and isn't in the spread.", "200 °C": {"log10_of_the_rate_per_s": {"ωB97M-V": -2.7, "PBE0-D3(BJ)": -4.8, "r²SCAN-D4": -4.5, "ωB97M(2)": -4.4, "CCSD(T)": -3.9}, "spread_across_methods_in_powers_of_ten": 2.1, "in_ωB97M-V": {"set_by": "the products' parting", "ΔH_kJ_per_mol": 171, "log10_of_the_prefactor_of_exp(−ΔH/RT)_per_s": 16.2}}, "300 °C": {"log10_of_the_rate_per_s": {"ωB97M-V": 0.6, "PBE0-D3(BJ)": -1.1, "r²SCAN-D4": -0.9, "ωB97M(2)": -0.8, "CCSD(T)": -0.4}, "spread_across_methods_in_powers_of_ten": 1.7, "in_ωB97M-V": {"set_by": "the products' parting", "ΔH_kJ_per_mol": 171, "log10_of_the_prefactor_of_exp(−ΔH/RT)_per_s": 16.2}}, "400 °C": {"log10_of_the_rate_per_s": {"ωB97M-V": 2.9, "PBE0-D3(BJ)": 1.4, "r²SCAN-D4": 1.7, "ωB97M(2)": 1.7, "CCSD(T)": 2.0}, "spread_across_methods_in_powers_of_ten": 1.5, "in_ωB97M-V": {"set_by": "the products' parting", "ΔH_kJ_per_mol": 170, "log10_of_the_prefactor_of_exp(−ΔH/RT)_per_s": 16.1}}}, "species": [{"species": "AsCl2I", "name": "dichloroiodoarsine", "formula": "AsCl2I", "spin": "singlet", "starts_relaxed": {"by the learned potential": 16, "by DFT, until clearly higher": 3}, "in_PBE0-D3(BJ)": {"bonds_to_the_centre": [{"ligand": "Cl", "count": 2, "distances_Å": {"As–Cl": 2.172}, "bond_order": 0.91, "relaxed_force_constant_N_per_m": 221, "ligand's_intrinsic_charge_e": -0.27}, {"ligand": "I", "count": 1, "distances_Å": {"As–I": 2.548}, "bond_order": 1.0, "relaxed_force_constant_N_per_m": 153, "ligand's_intrinsic_charge_e": -0.11}], "angles_degrees": {"Cl–As–Cl": [99], "Cl–As–I": [100]}, "centre's_charge_e": {"intrinsic": 0.65, "Bader": 1.13}, "dipole_moment_D": 1.32, "highest_filled_level_eV": -7.97, "orbital_gap_eV": 5.43, "zero_point_energy_kJ_per_mol": 8.6, "entropy_at_298_K_J_per_mol_K": 355, "strongest_harmonic_infrared_bands_[cm⁻¹,km/mol]": [[168, 1], [245, 32], [389, 83], [406, 51]], "atoms_Å": "As 0.000 0.000 0.000; Cl 1.875 1.051 0.314; Cl -0.773 1.151 -1.672; I 0.837 -2.075 -1.220"}}, {"species": "AsCl2", "name": "arsenic dichloride", "formula": "AsCl2", "spin": "doublet", "⟨S²⟩_in_ωB97M-V": 0.753, "starts_relaxed": {"by the learned potential": 8, "by DFT, until clearly higher": 3}, "in_PBE0-D3(BJ)": {"bonds_to_the_centre": [{"ligand": "Cl", "count": 2, "distances_Å": {"As–Cl": 2.158}, "bond_order": 1.02, "relaxed_force_constant_N_per_m": 240, "ligand's_intrinsic_charge_e": -0.25}], "angles_degrees": {"Cl–As–Cl": [101]}, "centre's_charge_e": {"intrinsic": 0.51, "Bader": 0.94}, "centre's_intrinsic_spin_population": 0.87, "dipole_moment_D": 1.55, "highest_filled_level_eV": -6.62, "orbital_gap_eV": 3.27, "zero_point_energy_kJ_per_mol": 5.9, "entropy_at_298_K_J_per_mol_K": 300, "strongest_harmonic_infrared_bands_[cm⁻¹,km/mol]": [[161, 1], [402, 94], [425, 27]], "atoms_Å": "As 0.000 0.000 0.000; Cl -0.636 -0.340 2.035; Cl 1.791 -1.202 -0.069"}}, {"species": "I", "name": "iodine atom", "formula": "I", "smiles": "[I]", "spin": "doublet", "⟨S²⟩_in_ωB97M-V": 0.753}], "run_times": ["search over shapes, conformers and spins, with the learned potential OrbMol-v2, 2 runs (3 to 4 atoms): 11 to 18 s each on 4 vCPUs (AMD EPYC).", "PBE0-D3(BJ) relaxations and vibrations, in the DFT code, 3 runs (1 to 4 atoms): 6 to 288 s each on 4 vCPUs (AMD EPYC).", "single points in four functionals, with PBE0's charges and bond orders, in the DFT code, 3 runs (1 to 4 atoms): 7 to 78 s each on 4 vCPUs (AMD EPYC).", "PBE0 single points without and with spin–orbit coupling, in the DFT code, 3 runs (1 to 4 atoms): 4 to 20 s each on 4 vCPUs (AMD EPYC).", "CCSD(T) in a triple-zeta basis, and MP2 in a quadruple-zeta one, in the DFT code (4 atoms): 30 s on 8 vCPUs (AMD EPYC).", "CCSD(T) in a triple-zeta basis, and MP2 in a quadruple-zeta one, in the DFT code, 2 runs (1 to 3 atoms): 5 to 23 s each on 4 vCPUs (AMD EPYC).", "PBE0-D3(BJ) single points of the two unrelaxed fragments, in the DFT code (3 atoms): 10 s on 4 vCPUs (AMD EPYC)."]}